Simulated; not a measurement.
{"formula": "La2PSe", "space_group": "R-3m", "property": "orbital make-up of the electronic states", "method": {"name": "r²SCAN+rVV10, with Löwdin's projections of the states", "program": "our DFT code", "known_error": "In our tests on 61 crystals, our DFT code and VASP agreed within 0.05 eV on a centre and 1 point on a share nine times in ten, but another choice of orbitals often changes a share by 10 to 60% of itself, and typically moves a centre by 0.1 eV, or by 0.3 for an early metal's d and 0.7 for a metal's p."}, "notes": ["Our DFT code projects the states on free atoms' orbitals, made orthogonal by Löwdin's method, and our own script averages over energy, so counts and shares are approximate.", "A shell's centre is the mean energy of the middle 80% of its filled states, over all its element's atoms, and its marks are the means around their 10% and 90% points. Its count includes its share of the bonds, so a formally empty shell has one too.", "Energies are from the Fermi level, and states are counted down to −12 eV, or −17 for La 5d, P 3p and Se 4p. A shell may have gaps between its marks, so its centre is a mean and needn't be a level. Weight in a distant band can pull a mark far out, and the centre too.", "Densities of states are of both spins, and are converged to about 5%, except beside narrow peaks and in dips. Those at the Fermi level are averaged over about 0.1 eV, so beside a steep edge they take in its tail.", "The rest of the states lies in shells that aren't named, such as most elements' outer s, or in no orbital, as between the atoms. Most metals' empty p shells aren't projected on, so their neighbours' counts and shares take in part of that weight.", "The d shell of La is wide enough to take in part of the neighbours' states, so its weight in the filled states and at the Fermi level can be too high.", "The f shell of La is empty in the free atom, so its count is mixed in from other states, and its weight in the filled states and at the Fermi level depends much on the projection.", "These states are calculated without spin–orbit coupling, which would split Se 4p."], "values": {"filled_shells": {"La 5d": {"electrons_per_atom": 2.0, "centre_eV": null, "lower_mark_eV": null, "upper_mark_eV": -0.4}, "La 4f": {"electrons_per_atom": 0.2, "centre_eV": -2.42, "lower_mark_eV": -4.9, "upper_mark_eV": -0.2}, "P 3p": {"electrons_per_atom": 3.8, "centre_eV": -2.62, "lower_mark_eV": -3.4, "upper_mark_eV": -2.3}, "Se 4p": {"electrons_per_atom": 4.5, "centre_eV": -4.1, "lower_mark_eV": -4.7, "upper_mark_eV": -3.0}}, "states_at_the_fermi_level_per_eV_per_atom": 0.39, "mean_states_per_eV_per_atom_in_ranges_from_the_fermi_level": {"−1.5 to 0 eV": 0.17, "−0.3 to 0 eV": 0.36, "0 to 0.3 eV": 0.41, "0 to 1.5 eV": 0.7}, "shares_at_the_fermi_level_percent": {"La 5d": 76, "La 4f": 12, "Se 4p": 4, "P 3p": 4, "the rest": 4}, "states_at_the_fermi_level_per_eV_per_atom_of_its_element": {"La 5d": 0.59, "La 4f": 0.095, "P 3p": 0.061, "Se 4p": 0.062}}, "structure": {"cell": {"a": 4.269, "c": 21.189}, "sites": [["La", "6c", 0, 0, 0.2553], ["P", "3a", 0, 0, 0], ["Se", "3b", 0, 0, 0.5]], "relaxed_in": "r²SCAN+rVV10", "starting_structure": "a calculated one from the Alexandria database"}, "ground_state": {"method": "r²SCAN+rVV10", "program": "our DFT code", "energy_above_hull_meV_per_atom": 0, "magnetic_order": "none"}, "notes_on_the_results": {"notes": ["Part of La 5d lies far down, among the s bands, which pull its lower mark down to −8.6 eV, and can pull its centre too, which comes out at −3.18 eV, so neither is given as a value.", "Within 1.5 eV of the Fermi level the density of states, per eV and atom and averaged over about 0.1 eV, is highest (1.23) at the upper end of that range. Unaveraged, it is under 0.002, as in a gap or a very light band, from about −1.97 to −1.27 eV."]}, "run_times": {"this_property": ["Our DFT code, r²SCAN+rVV10 single point with density of states (4 atoms, 10×10×10 k-mesh, 18×18×18 k-mesh for the density of states): 14 s on 16 vCPUs (AMD EPYC)."]}}